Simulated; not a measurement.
{"formula": "BaAg2TiO4", "space_group": "I222", "property": "relaxed structure and formation energy", "method": {"name": "r²SCAN", "program": "dft", "known_error": "On oxides and halides in our tests, it missed measured formation enthalpies by 0.07 eV per atom and volumes by 1% on average. Its competing phases and elements may have used any of our builds. Put on one zero, their energies agreed within 0.13 meV per atom in nine of ten, but about one magnetic run in fifty ended in another state."}, "notes": ["A learned potential took the relaxation's first steps, and DFT finished it. No distortion of lower symmetry was looked for, except any that an order of spins or orbitals brings, so the crystal may be unstable against one.", "The hull is built from a list of measured and predicted phases of these elements, in the same method. Most of those were relaxed by a learned potential and then loosely by DFT, which in a few left the potential's cell as it was.", "In our tests the cohesive energies of 22 transition metals missed by 0.4 eV per atom on average, and a compound carries its elements' errors in proportion.", "Our list of phases has no other structure of this formula, so none was compared.", "r²SCAN puts Cu's and Ag's filled d levels too high, so such a compound's gap is typically 0.8 to 1.5 eV too narrow, and can close."], "structure": {"cell": {"a": 5.827, "b": 6.066, "c": 7.119}, "sites": [["Ag", "4i", 0, 0, 0.2919], ["Ba", "2b", 0.5, 0, 0], ["Ti", "2d", 0, 0.5, 0], ["O", "8k", 0.1742, 0.3238, 0.1533]], "relaxed_in": "r²SCAN", "before_relaxation": {"source": "a calculated one from the Alexandria database", "space_group": "I222", "cell": {"a": 5.878, "b": 6.182, "c": 7.229}, "sites": [["Ag", "4i", 0, 0, 0.2941], ["Ba", "2b", 0.5, 0, 0], ["Ti", "2d", 0, 0.5, 0], ["O", "8k", 0.1738, 0.3253, 0.1531]]}}, "values": {"formation_energy_eV_per_atom": -2.083, "energy_above_hull_meV_per_atom": 102, "cohesive_energy_eV_per_atom": 5.06, "band_gap_eV": 1.15, "gap_is_direct": false, "least_direct_gap_eV": 2.24, "density_g_per_cm3": 6.14, "volume_Å3_per_atom": 15.73, "magnetic_order": "none", "dimensions_of_bonding": 3, "is_polar": false, "nearest_neighbours_Å": {"Ti–O": 1.83, "Ag–O": 2.21, "Ba–O": 2.87}, "neighbours": {"Ag": "4 O (2 at 2.21 and 2 at 2.42 Å) and 1 Ag at 2.96 Å [AgO₄, with angles of 92, 96, 132 and 160°]", "Ba": "8 O (4 at 2.87 and 4 at 2.94 Å) [BaO₈ triangular dodecahedron]", "Ti": "4 O at 1.83 Å [TiO₄ tetrahedron]", "O": "1 Ti at 1.83 Å, 2 Ag at 2.21 and 2.42 Å and 2 Ba at 2.87 and 2.94 Å"}, "shortest_distances_of_other_pairs_Å": {"Ag–Ti": 3.27, "Ag–Ba": 3.38, "Ba–Ti": 3.56}, "lowest_mixture_of_other_formulas": [{"formula": "BaTiO3", "space_group": "R3m", "share_of_atoms": 0.625, "formation_energy_eV_per_atom": -3.408, "structure_is_from": "the Materials Project"}, {"formula": "Ag2O", "space_group": "Pn-3m", "share_of_atoms": 0.375, "formation_energy_eV_per_atom": -0.148, "structure_is_from": "the Materials Project"}], "energy_above_that_mixture_meV_per_atom": 102}, "notes_on_the_results": {"notes": ["Through its 4 O, Ag shares edges with 4 Ba, and corners with 4 Ag (Ag–O–Ag 133°) and 4 Ti. Through its 8 O, Ba shares edges with 8 Ag and 2 Ti, and corners with 8 Ba and 4 Ti. Through its 4 O, Ti shares edges with 2 Ba, and corners with 8 Ag and 4 Ba.", "The formation energy is relative to fcc Ag, bcc Ba, ω-Ti (lower in r²SCAN than its usual form) and O₂ molecules.", "No lower state came from starting with parallel or opposed spins.", "The band gap is indirect, from the zone-boundary point k = (0, 0, 1) to Γ. The least direct gap lies at the zone-boundary point k = (0, 0, 1). Here k is in the reciprocal axes of the conventional cell."]}, "run_times": {"relaxation_and_ground_state": ["The learned potential PET-MAD, first guess at the structure, which DFT may not use (8 atoms): 12 s on 4 vCPUs (AMD EPYC).", "r²SCAN single point, 4 runs (8 atoms): from 5 s (4×4×4 k-mesh, light settings) to 13 s (288 k-points) on 4 vCPUs (AMD EPYC), summing to 37 s.", "r²SCAN relaxation (8 atoms, 4×4×4 k-mesh, 5 steps): 12 s on 4 vCPUs (AMD EPYC).", "r²SCAN single point with band energies, 2 runs (8 atoms, 4×4×4 k-mesh): 7 s (bands at 8 k-points) and 14 s (bands at 95 k-points) on 4 vCPUs (AMD EPYC).", "Together these used 5.5 vCPU-minutes."]}}